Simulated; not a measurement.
{"formula": "La2Co4AlGe3", "space_group": "P-4m2", "property": "electric field gradients and quadrupole couplings", "method": {"name": "r²SCAN", "program": "dft", "known_error": "In our tests on 74 crystals, none a known magnet or with a U, 83 quadrupole couplings lay typically 10% from the measured ones, but small ones can be far off, and in four salts with nearly degenerate d orbitals Fe's Mössbauer splittings were mostly 1.6 to 3 times too large."}, "notes": ["The gradients are for atoms at rest. Vzz is the tensor's principal value of largest size. A coupling is the size of eQVzz/h, for the isotope's tabulated quadrupole moment Q (Stone, IAEA, INDC(NDS)-0833, 2021). A site's number counts its element's sites in the structure's order.", "The gradients are those of the magnetic state, whose order, uneven filling of the orbitals or slight distortion can give a site a gradient or an asymmetry that the structure's symmetry forbids. Where it makes a site's atoms differ, the largest is given. An NQR line leaves out the hyperfine field of that order, which would split it.", "The remaining notes are on the crystal's structure and ground state.", "r²SCAN puts the magnetic metals Cr, Fe and Co too low in energy beside many of their compounds, so one that has been made can seem unstable, most of all where that element is among its competing phases.", "r²SCAN can give a metal moments that are too large, or that the real one lacks, and can choose the wrong order."], "caution": "Some of these results are doubtful; see the notes after them.", "values": {"sites": {"La": {"Vzz_1e21_V_per_m2": 4.45, "asymmetry": 0.52, "isotope": "139La", "quadrupole_coupling_size_MHz": 22.2, "highest_NQR_line_MHz": 4.62}, "Co1": {"Vzz_1e21_V_per_m2": 1.72, "asymmetry": 0.4, "isotope": "59Co", "quadrupole_coupling_size_MHz": 17.4, "highest_NQR_line_MHz": 3.67}, "Co2": {"Vzz_1e21_V_per_m2": 1.65, "asymmetry": 0.11, "isotope": "59Co", "quadrupole_coupling_size_MHz": 16.8, "highest_NQR_line_MHz": 3.59}, "Co3": {"Vzz_1e21_V_per_m2": 1.2, "asymmetry": 0.49, "isotope": "59Co", "quadrupole_coupling_size_MHz": 12.2, "highest_NQR_line_MHz": 2.55}, "Al": {"Vzz_1e21_V_per_m2": -2.11, "asymmetry": 0.01, "Vzz_axis": "along c", "isotope": "27Al", "quadrupole_coupling_size_MHz": 7.46, "highest_NQR_line_MHz": 2.24}, "Ge1": {"Vzz_1e21_V_per_m2": -6.4, "asymmetry": 0.24, "isotope": "73Ge", "quadrupole_coupling_size_MHz": 30.3, "highest_NQR_line_MHz": 5.03}, "Ge2": {"Vzz_1e21_V_per_m2": -0.88, "asymmetry": 0.91, "isotope": "73Ge", "quadrupole_coupling_size_MHz": 4.16, "highest_NQR_line_MHz": 0.645}}}, "structure": {"cell": {"a": 4.131, "c": 10.119}, "sites": [["La", "2g", 0, 0.5, 0.2514], ["Co", "1a", 0, 0, 0], ["Co", "1b", 0.5, 0.5, 0], ["Co", "2g", 0, 0.5, 0.6304], ["Al", "1c", 0.5, 0.5, 0.5], ["Ge", "1d", 0, 0, 0.5], ["Ge", "2g", 0, 0.5, 0.8742]], "relaxed_in": "r²SCAN", "starting_structure": "a guess, made by putting other elements into a known structure and scaling its cell"}, "ground_state": {"method": "r²SCAN", "program": "dft", "energy_above_hull_meV_per_atom": 131, "magnetic_order": "antiferromagnetic"}, "notes_on_the_results": {"notes": ["By Löwdin's projections, Al's p orbital along the axis of Vzz holds 0.85 electrons, and the two across it 0.68 each on average. These counts move charge from anions to cations, so they compare only between sites with like neighbours, and to about 0.03 electron. In our tests an imbalance of under 0.2 electron followed the gradient poorly.", "At La, Co1, Co2, Co3, Ge1 and Ge2, a coarser mesh of k-points may change the gradient by up to a quarter, or by 0.04 × 10²¹ V/m² where it is small.", "Where the asymmetry is near 1, Vzz's sign and axis say little.", "The remaining notes are on the crystal's structure and ground state.", "In its magnetic order, a distortion strains the crystal by up to 0.5% and shifts atoms by up to 0.02 Å, which is averaged out in the structure that is given."]}, "run_times": {"this_property": ["r²SCAN single point with electric field gradients, 2 runs (20 atoms, spin-polarised): 8.8 min (280 k-points) and 14 min (560 k-points) on 16 vCPUs (AMD EPYC).", "r²SCAN single point (20 atoms, 280 k-points, spin-polarised): 9.8 min on 16 vCPUs (AMD EPYC).", "Together these used 8.6 vCPU-hours."]}}